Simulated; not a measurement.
{"formula": "SrCu2TiS4", "space_group": "I222", "property": "Raman spectrum", "method": {"name": "harmonic modes at Γ, from force constants, Born charges and Raman tensors by perturbation theory in r²SCAN, with Placzek's formula for a powder's areas at 532 nm and 300 K, off resonance", "program": "The DFT code, with our own scripts for the modes, their symmetries and their areas", "known_error": "In our tests on 40 insulators, half of 110 measured Raman lines were met within 1.4%, and nine in ten within 7%; none of those crystals had an imaginary mode at Γ."}, "notes": ["Strongest means of largest area. Widths aren't calculated, and a narrow line may stand taller.", "A mode whose frequency is imaginary or zero has no Raman strength.", "Only a few kinds of bond are examined in naming a mode's motion, so it may also stretch others.", "A negative frequency is an imaginary one.", "Copper's filled 3d levels lie too high in r²SCAN, which often makes the gap far too narrow, so the electrons' response may be several times too large.", "Stability away from Γ wasn't calculated.", "The remaining notes are on the crystal's structure and ground state.", "r²SCAN puts Cu's and Ag's filled d levels too high, so such a compound's gap is typically 0.6 to 1.1 eV too narrow, and can close."], "caution": "Some of these results are doubtful; see the notes after them.", "structure": {"cell": {"a": 6.069, "b": 7.102, "c": 7.888}, "sites": [["Sr", "2a", 0, 0, 0], ["Cu", "4j", 0, 0.5, 0.1592], ["Ti", "2c", 0, 0, 0.5], ["S", "8k", 0.2113, 0.1852, 0.3281]], "relaxed_in": "r²SCAN", "starting_structure": "a calculated one from the Alexandria database"}, "values": {"lines_allowed_by_symmetry": 21, "strongest_line_cm-1": null, "strongest_line_percent_of_area": null, "strongest_line_efficiency_1e-9_per_cm_per_sr": null, "total_efficiency_1e-9_per_cm_per_sr": null, "lines": [{"frequency_cm-1": -53, "symmetry": "B2", "area_percent_of_strongest": null, "kinetic_energy_and_motion": "Cu 77%, S 17%"}, {"frequency_cm-1": -50, "symmetry": "B3", "area_percent_of_strongest": null, "kinetic_energy_and_motion": "Cu 92%"}, {"frequency_cm-1": 48, "symmetry": "B1", "area_percent_of_strongest": null, "kinetic_energy_and_motion": "Cu 67%"}, {"frequency_cm-1": 65, "symmetry": "B3", "area_percent_of_strongest": null, "kinetic_energy_and_motion": "Sr 60%, S 24%"}, {"frequency_cm-1": 85, "symmetry": "B2", "area_percent_of_strongest": null, "kinetic_energy_and_motion": "Sr 62%, S 18%, Cu 17%"}, {"frequency_cm-1": 124, "symmetry": "B1", "area_percent_of_strongest": null, "kinetic_energy_and_motion": "Sr 64%, S 24%"}, {"frequency_cm-1": 131, "symmetry": "A", "area_percent_of_strongest": null, "kinetic_energy_and_motion": "Cu 99%"}, {"frequency_cm-1": 134, "symmetry": "B2", "area_percent_of_strongest": null, "kinetic_energy_and_motion": "S 38%, Cu 33%, Ti 29%"}, {"frequency_cm-1": 144, "symmetry": "B3", "area_percent_of_strongest": null, "kinetic_energy_and_motion": "S 70%, Sr 16%"}, {"frequency_cm-1": 152, "symmetry": "B3", "area_percent_of_strongest": null, "kinetic_energy_and_motion": "S 50%, Ti 33%, Cu 17%"}, {"frequency_cm-1": 161, "symmetry": "B2", "area_percent_of_strongest": null, "kinetic_energy_and_motion": "S 84%"}, {"frequency_cm-1": 162, "symmetry": "A", "area_percent_of_strongest": null, "kinetic_energy_and_motion": "S 100%"}, {"frequency_cm-1": 208, "symmetry": "B1", "area_percent_of_strongest": null, "kinetic_energy_and_motion": "S 80%, Ti 19%"}, {"frequency_cm-1": 269, "symmetry": "A", "area_percent_of_strongest": null, "kinetic_energy_and_motion": "S 99%; stretches Cu–S"}, {"frequency_cm-1": 299, "symmetry": "B1", "area_percent_of_strongest": null, "kinetic_energy_and_motion": "S 98%; stretches Cu–S"}, {"frequency_cm-1": 345, "symmetry": "B3", "area_percent_of_strongest": null, "kinetic_energy_and_motion": "S 57%, Cu 41%; stretches Cu–S"}, {"frequency_cm-1": 346, "symmetry": "B2", "area_percent_of_strongest": null, "kinetic_energy_and_motion": "S 58%, Cu 38%; stretches Cu–S"}, {"frequency_cm-1": 357, "symmetry": "A", "area_percent_of_strongest": null, "kinetic_energy_and_motion": "S 100%; stretches Ti–S"}, {"frequency_cm-1": 400, "symmetry": "B3", "area_percent_of_strongest": null, "kinetic_energy_and_motion": "S 59%, Ti 40%; stretches Ti–S"}, {"frequency_cm-1": 405, "symmetry": "B1", "area_percent_of_strongest": null, "kinetic_energy_and_motion": "S 50%, Ti 50%; stretches Ti–S"}, {"frequency_cm-1": 409, "symmetry": "B2", "area_percent_of_strongest": null, "kinetic_energy_and_motion": "S 53%, Ti 46%; stretches Ti–S"}], "optical_modes_by_where_symmetry_allows_them": {"Raman": "4A", "Raman and infrared": "5B1 + 6B2 + 6B3"}, "mean_electronic_permittivity": 8.21}, "ground_state": {"method": "r²SCAN", "program": "dft", "energy_above_hull_meV_per_atom": 81, "magnetic_order": "none"}, "notes_on_the_results": {"notes": ["In r²SCAN the least direct gap is only 0.52 eV, under our limit of 0.7 eV, below which a response of third order depends strongly on the gap, and may not be converged. So the lines' areas are unsettled, and nothing that rests on them counts as a value.", "Its lines under 50 cm⁻¹ aren't counted among the strongest, in the shares or in the efficiencies. They lie close to the laser's own line, and their areas go nearly as the inverse square of an unsure frequency. As calculated, and in percent of the strongest line above 50 cm⁻¹, the area is 3 at 48 cm⁻¹.", "By the unsettled areas, the line of largest area above 50 cm⁻¹, at 357 cm⁻¹ and of symmetry A, has an efficiency of 17434 × 10⁻⁹ per cm and steradian, and 57% of the area of all the transverse lines above 50 cm⁻¹. Together, they have 30402 × 10⁻⁹ per cm and steradian.", "In the vibration at 357 cm⁻¹, with the largest move of an atom taken as 0.1 Å, the first-order changes of length include +0.10 Å for Ti–S (2.28 Å long) and −0.05 to 0.00 Å for Sr–S (3.15 to 3.17 Å long, and changing most at 3.15).", "With a least direct gap of only 0.52 eV in r²SCAN, the Raman strengths are rough, and in our test a gap of 1.2 eV gave ZnO the wrong strongest line. They grow fast as a gap narrows, so any error in the gap shows in them, and a laser of 2.33 eV that is near the real gap, or above it, gives other strengths, by resonance.", "An imaginary frequency means that in r²SCAN the crystal would distort along that vibration. Moving the atoms along the vibration at 53i cm⁻¹ would lower the space group to C2.", "Polar modes are given at their transverse frequencies, with only the Raman area that is scattered within about 15 cm⁻¹ of those. Their longitudinal and oblique waves scatter at other frequencies, up to 444 cm⁻¹, and are left out of the lines, the total and the shares."]}, "run_times": {"this_property": ["r²SCAN DFPT Γ-point phonons, permittivity and Born charges with their ground state (8 atoms, 6×6×6 k-mesh, further k-points of its own for the field's response): 2.0 min on 16 vCPUs (Intel Xeon).", "r²SCAN DFPT Raman tensors and χ⁽²⁾ with their ground state (8 atoms, 4×4×4 k-mesh, 7×7×7 k-mesh for the density and further k-points of its own for the field's response): 3.5 min on 16 vCPUs (Intel Xeon).", "Together these used 87 vCPU-minutes."]}}